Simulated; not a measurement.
{"formula": "Sc2VO5", "space_group": "P1", "property": "a calculation that gave no result", "of": {"calculation": "a slab", "settings": {"faces": 3, "most_electrons": 3000, "hybrid_electrons": 1200, "states": true, "thickness": 12, "hybrid": true}, "face": "(-2 1 1)", "cut": "2 of 2"}, "method": {"name": "a slab, for the crystal as relaxed in r²SCAN+U (U = 1 eV on V)", "program": "dft"}, "notes": ["The remaining notes are on the crystal's structure and ground state.", "In our tests on oxides, the gap in r²SCAN with a U missed measured ones by 0.5 eV on average, and was about as often too wide as too narrow.", "r²SCAN+U can choose the wrong magnetic order, or give one to a crystal that really has none.", "With a U, an order of the d orbitals can distort a crystal far more than it really does."], "caution": "The crystal's structure or ground state is in some doubt; see the notes after the results.", "structure": {"cell": {"a": 7.755, "b": 7.801, "c": 9.103, "alpha": 64.82, "beta": 64.91, "gamma": 89.68}, "sites": [["Sc", "1a", 0, 0, 0], ["Sc", "1a", 0.012, 0.459, 0.7278], ["Sc", "1a", 0.1301, 0.8653, 0.3584], ["Sc", "1a", 0.1645, 0.348, 0.0364], ["Sc", "1a", 0.2712, 0.8099, 0.7327], ["Sc", "1a", 0.533, 0.7657, 0.3672], ["Sc", "1a", 0.6125, 0.5851, 0.7414], ["Sc", "1a", 0.7601, 0.0949, 0.3996], ["Sc", "1a", 0.8057, 0.6139, 0.0305], ["Sc", "1a", 0.8579, 0.5005, 0.3989], ["V", "1a", 0.3161, 0.3087, 0.3806], ["V", "1a", 0.3821, 0.7637, 0.0466], ["V", "1a", 0.4378, 0.2318, 0.7135], ["V", "1a", 0.5849, 0.1793, 0.0474], ["V", "1a", 0.8561, 0.0374, 0.7101], ["O", "1a", 0.0087, 0.8951, 0.824], ["O", "1a", 0.0159, 0.0565, 0.199], ["O", "1a", 0.0625, 0.558, 0.8834], ["O", "1a", 0.0831, 0.3157, 0.5189], ["O", "1a", 0.1423, 0.6854, 0.2274], ["O", "1a", 0.1741, 0.2764, 0.8262], ["O", "1a", 0.2437, 0.7298, 0.534], ["O", "1a", 0.3081, 0.9541, 0.881], ["O", "1a", 0.3111, 0.2129, 0.2433], ["O", "1a", 0.3529, 0.6075, 0.9338], ["O", "1a", 0.4089, 0.1641, 0.5195], ["O", "1a", 0.4305, 0.917, 0.1567], ["O", "1a", 0.4602, 0.2879, 0.9019], ["O", "1a", 0.4668, 0.5371, 0.2425], ["O", "1a", 0.5641, 0.506, 0.5523], ["O", "1a", 0.5644, 0.8323, 0.564], ["O", "1a", 0.6559, 0.0771, 0.2235], ["O", "1a", 0.6558, 0.8138, 0.891], ["O", "1a", 0.7035, 0.1928, 0.6043], ["O", "1a", 0.7246, 0.4486, 0.9295], ["O", "1a", 0.8028, 0.7364, 0.1971], ["O", "1a", 0.8209, 0.1571, 0.8713], ["O", "1a", 0.8911, 0.3812, 0.2294], ["O", "1a", 0.8956, 0.6162, 0.5563], ["O", "1a", 0.9415, 0.9781, 0.5313]], "relaxed_in": "r²SCAN+U (U = 1 eV on V)", "starting_structure": "a measured one from the Crystallography Open Database"}, "ground_state": {"method": "r²SCAN+U", "program": "dft", "energy_above_hull_meV_per_atom": 0, "magnetic_order": "ferromagnetic", "kind_of_order_is_decided_in_this_method": false}, "notes_on_the_results": {"notes": ["The slab of (-2 1 1) gave no values. A run needed more time or memory than it was given.", "The remaining notes are on the crystal's structure and ground state.", "The crystal's relaxation began in space group I-4 with 40 atoms in the primitive cell, and didn't keep that symmetry.", "The magnetic order is undecided, since an order that lay near or below parallel spins in rougher runs has no final run on this structure."]}, "run_times": {"this_calculation": ["The learned potential PET-OMat, first guess at the structure, which DFT may not use (160 atoms): 45 s on 4 vCPUs (AMD EPYC).", "The learned potential PET-OMat, screening and relaxations of candidate slabs, 4 runs: from 14 s (at most 96 atoms) to 12 min (at most 200 atoms, 1 face) on 16 vCPUs (AMD EPYC), summing to 23 min.", "r²SCAN+U single point, 4 runs (320 atoms, 8 k-points, spin-polarised, cell with vacuum): 49 min to 2.1 h each on 32 vCPUs (Intel Xeon), summing to 5.3 h.", "r²SCAN+U single point, 2 runs (160 atoms, 24 k-points, spin-polarised): 7.3 to 8.0 min each on 16 vCPUs (AMD EPYC).", "r²SCAN+U single point, out of memory, 3 runs (320 atoms, 24 k-points, spin-polarised, cell with vacuum): 28 to 53 s each on 32 vCPUs (AMD EPYC), summing to 1.9 min.", "r²SCAN+U single point with band energies, 2 runs (40 atoms, bands at 1 k-point, spin-polarised): 25 s (3×3×3 k-mesh) and 70 s (48 k-points) on 16 vCPUs (AMD EPYC).", "HSE06 single point with band energies (40 atoms, 3×3×3 k-mesh, bands at 6 k-points, spin-polarised): 3.0 min on 32 vCPUs (AMD EPYC).", "Together these used 184 vCPU-hours."]}}